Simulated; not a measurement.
{"formula": "PbSnTe2", "space_group": "R3m", "property": "effective masses", "method": {"name": "r²SCAN+rVV10 without spin–orbit coupling or phonons, as the bare bands' conductivity masses, averaged over each edge's carriers at 300 K", "program": "The DFT code and BoltzTraP2 26.3.1", "known_error": "In our tests on two lead chalcogenides, of whose gaps spin–orbit coupling takes much, masses without it were about four times the measured ones or more."}, "notes": ["A carrier's mass is the harmonic mean over directions.", "The distance to the next band is the least at one k-point, among the states within 0.1 eV of the edge.", "Coordinates of k are in the reciprocal axes of the conventional cell.", "The remaining notes are on the crystal's structure and ground state.", "Without spin–orbit coupling, the gap in r²SCAN+rVV10 of a compound of Pb, Bi or Po can be far wider than the real one, as it is in PbTe and Bi₂Te₃.", "With spin–orbit coupling a gap in r²SCAN+rVV10 is usually too narrow, so it needn't be nearer the real one than the gap without."], "caution": "Some of these results are doubtful; see the notes after them.", "structure": {"cell": {"a": 4.42, "c": 24.235}, "sites": [["Pb", "3a", 0, 0, 0], ["Sn", "3a", 0, 0, 0.172], ["Te", "3a", 0, 0, 0.5937], ["Te", "3a", 0, 0, 0.7713]], "relaxed_in": "r²SCAN+rVV10", "starting_structure": "a calculated one from the Alexandria database"}, "values": {"electron_mass_mₑ": 0.24, "electron_masses_by_direction_mₑ": {"in the ab plane": 0.3, "along c": 0.16}, "electron_density_of_states_mass_mₑ": 0.86, "effective_density_of_conduction_states_at_300_K_per_cm3": 2e+19, "conduction_bottom_at": "near k = (0.17, 0.41, 1)", "distance_to_the_next_conduction_band_eV": 1.83, "hole_mass_mₑ": 0.34, "hole_masses_by_direction_mₑ": {"in the ab plane": 0.36, "along c": 0.31}, "hole_density_of_states_mass_mₑ": 1.8, "effective_density_of_valence_states_at_300_K_per_cm3": 6e+19, "valence_top_at": "Γ", "distance_to_the_next_valence_band_eV": 0.9}, "measured": ["Measured on Pb0.50Sn0.50Te (alloy): hole mass 0.385 m_e (4.5e+20 carriers per cm³, 77 K, electric susceptibility mass, p-type, infrared reflectivity).", "Measured on Pb0.50Sn0.50Te (alloy, NaCl type, Fm-3m): hole mass 0.385 m_e (4.5e+20 carriers per cm³, 77 K, susceptibility mass, p-type, Drude fit, infrared reflectivity)."], "ground_state": {"method": "r²SCAN+rVV10", "program": "dft", "energy_above_hull_meV_per_atom": 58, "magnetic_order": "none"}, "notes_on_the_results": {"notes": ["Spin–orbit coupling, which is left out, takes much of HSE06's least direct gap, so the real masses may be far from these, and even several times lighter.", "Spin–orbit coupling may invert these bands, which would make these masses false.", "The remaining notes are on the crystal's structure and ground state.", "Another structure of this formula, one from the Materials Project in space group R-3m, lies 53 meV per atom below the crystal."]}, "run_times": {"this_property": ["r²SCAN+rVV10 single point with band energies, 4 runs (4 atoms, 196 k-points): from 6 s (bands at 1 k-point) to 20 s (bands at 252 k-points) on 4 vCPUs (AMD EPYC), summing to 52 s.", "r²SCAN+rVV10 single point with band energies, 3 runs (4 atoms, 196 k-points): from 8 s (bands at 272 k-points) to 9 s (bands at 320 k-points) on 16 vCPUs (AMD EPYC), summing to 26 s.", "BoltzTraP2, band interpolation and Boltzmann transport (4 atoms, 2 bands, 790 irreducible k-points): 27 s on 4 vCPUs (AMD EPYC).", "Together these used 12 vCPU-minutes."]}}